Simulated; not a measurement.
{"formula": "Li2MnF6", "space_group": "P-3m1", "property": "lattice thermal conductivity", "of": {"temperature_K": 600}, "method": {"name": "the phonons' Boltzmann equation with three-phonon, four-phonon and isotope scattering but none by spins, and wave-like tunnelling between branches, on forces from r²SCAN+U", "program": "The DFT code, phono3py 4.13 and FourPhonon 1.3, with our own scripts for the force constants", "known_error": "In our tests near 300 K, some in PBEsol, crystals that were too anharmonic for this method or had imaginary modes came out at 0.3 to 4 times the measured value."}, "notes": ["The crystal is taken as perfectly ordered, and any mixing of its elements on one kind of site, as in a solid solution, would usually lower the conductivity, and greatly if their masses differ widely.", "The forces are those of the ferromagnetic state that was calculated, at 0 K. Heat that the spins carry is left out, and so is their scattering of phonons. That scattering would lower the lattice's part, above all where the spins are disordered. In our test at 300 K, MnF₂, MnO and MnTe, and NiO and Fe₂O₃ with a U, came out at 0.7 to 1.4 times their measured conductivities, but Cr₂O₃ at 3.4 times.", "An element's sites are numbered in the order in which the structure lists them.", "Wavevectors q are in the reciprocal axes of the conventional cell.", "The remaining notes are on the crystal's structure and ground state.", "In our tests on five chlorides and bromides, the gap in r²SCAN with a U was up to 1.5 eV too narrow. We have tested no fluoride, whose gap may be several eV too narrow.", "r²SCAN+U can choose the wrong magnetic order, or give one to a crystal that really has none."], "caution": "Some of these results are doubtful; see the notes after them.", "structure": {"cell": {"a": 8.462, "c": 4.376}, "sites": [["Li", "6g", 0.3429, 0, 0], ["Mn", "1a", 0, 0, 0], ["Mn", "2d", "1/3", "2/3", 0.492], ["F", "6i", 0.105, 0.895, 0.2182], ["F", "6i", 0.232, 0.768, 0.7281], ["F", "6i", 0.4354, 0.5646, 0.2517]], "relaxed_in": "r²SCAN+U (U = 1.7 eV on Mn)", "starting_structure": "a calculated one from the Materials Project"}, "values": {"conductivity_W_per_m_K": null}, "ground_state": {"method": "r²SCAN+U", "program": "dft", "energy_above_hull_meV_per_atom": 32, "magnetic_order": "ferromagnetic", "kind_of_order_is_decided_in_this_method": false}, "notes_on_the_results": {"notes": ["The conductivity isn't settled, since at 600 K the calculated widths of its phonons are on average 21.8% of their frequencies, counting none as over 100%, and we trust this perturbation theory only up to 8%. Without four-phonon scattering, whose calculated rates are unsure once they are so high, the mean width would be 11.1%. The fitted force constants give no imaginary phonon.", "The solution itself came to 1.22 W/(m K), as a mean over directions. That and the figures below may be far off, and count as no values. In our tests, crystals that were too anharmonic mostly came out at 0.4 to 0.9 times their measured conductivities, but CuI at 4 times. The force constants were fitted to the forces in 52 randomly displaced supercells, with Born charges found by perturbation theory with PBEsol+U, on the crystal as relaxed in that, with a U of 3.9 eV on Mn.", "By direction, the solution came to 1.19 W/(m K) in the plane of a and b, and 1.28 along c.", "The heat capacity is 3.86 MJ/(m³ K). In displacements as large as classical thermal motion's, the cubic forces are 24% of the harmonic ones. The strongest bonds set that figure, which says little of a loosely held atom. Over all the modes, most of which carry little heat, the phonons' widths are on average 21.8% of their frequencies, and would be 11.1% without four-phonon scattering. Four-phonon collisions make 23% of the scattering of those that carry the heat.", "Half of the heat is carried by phonons below 65 cm⁻¹, and nine tenths below 374, in a spectrum that reaches 710. Half is carried by free paths of over 2.2 nm, in modes that hold 0.82% of the heat capacity. Half is carried by phonons that are faster than 2.9 km/s, and half by those that live longer than 0.84 ps. These medians follow whichever modes still carry the heat, so more scattering can raise them.", "By frequency, in steps of 100 cm⁻¹ from zero, the shares of the heat are 72, 11, 5, 2, 1, 2 and 7%. By branch, counted from the lowest at each wavevector, the first 6 carry 19, 31, 18, 5, 2 and 2%, and the other 75 together 23%.", "These are the 8 modes with the largest shares of the heat on this mesh of 225 wavevectors, each with its number of equivalent wavevectors, its frequency, speed and lifetime, and their joint share: branch 2 at q = (0, 1/5, 1/9), ×6, 41 cm⁻¹, 3.1 km/s, 5.3 ps, 6.8%; branch 3 at q = (1/5, 0, 0), ×6, 51 cm⁻¹, 5.4 km/s, 1.3 ps, 5.7%; branch 2 at q = (1/5, 0, 0), ×6, 31 cm⁻¹, 3.4 km/s, 2.8 ps, 4.8%; branch 2 at q = (1/5, 0, 1/9), ×6, 41 cm⁻¹, 3.2 km/s, 3.4 ps, 4.5%; branch 1 at q = (0, 1/5, 1/9), ×6, 40 cm⁻¹, 3.1 km/s, 3.5 ps, 4.5%; branch 3 at q = (0, 0, 1/9), ×2, 45 cm⁻¹, 5.0 km/s, 2.5 ps, 3.2%; branch 3 at q = (1/5, 0, 1/9), ×6, 64 cm⁻¹, 4.8 km/s, 0.85 ps, 2.5%; branch 1 at q = (1/5, 0, 0), ×6, 27 cm⁻¹, 2.9 km/s, 1.9 ps, 2.4%. The modes nearest Γ also stand for the longer waves that the mesh misses, so their shares, and those of the lowest frequencies, depend on the mesh. The four-phonon rates are sampled at random, so the lifetime and share of a mode that is scattered mostly that way can be far off.", "It would be 14% higher without four-phonon scattering, the same with one isotope of each element, and the same by relaxation times, which treat every collision as resisting the flow. Tunnelling between modes gives 60% of it, or 0.73 W/(m K), which is left out of the shares of the heat above. Our own correction for the longest sound waves, which phono3py's mesh samples poorly, gives 6% of the conductivity. In grains of 100 nm, whose walls scatter every phonon, it is 1.19 W/(m K), or 98% as much. That includes 0.73 W/(m K) of tunnelling, which was calculated again with the walls' scattering added to the modes' widths. Of the heat in those grains, tunnelling aside, half is carried below 71 cm⁻¹ and nine tenths below 421, and the lowest three branches carry 67%. With tunnelling, the conductivity within such a grain is 1.16 W/(m K) along a, 1.16 along b and 1.25 along c. Tunnelling isn't calculated again for the mean values without four-phonon scattering and with one isotope of each element, but is held at 0.73 W/(m K).", "By the fitted force constants, the lowest optical mode at Γ is 96 cm⁻¹, moving the atoms mostly along c, with 57% of its kinetic energy on F (36% on F1 and 11% on F3) and 42% on Mn (33% on Mn1); and the lowest mode of the waves that double the cell, at M, is 60 cm⁻¹, moving the atoms mostly along c, with 65% of its kinetic energy on F (28% on F2 and 28% on F3) and 26% on Mn (26% on Mn2). A mode can be low because its atoms are heavy, so these shares needn't show which atom is held most loosely.", "At 600 K its phonons are strongly damped. Heat then also shifts their frequencies, which is left out, and can change the value by a third or more.", "A separate calculation of its harmonic spectrum, by frozen waves, found no imaginary mode at its own wavevectors.", "The remaining notes are on the crystal's structure and ground state.", "The crystal lies 32 meV per atom above another structure of this formula, one from the Materials Project in space group P4_2/mnm.", "The magnetic order is undecided, since the lowest states are too close to rank with confidence.", "The gap depends on the order: in r²SCAN+U and on the same k-points, another state, with opposed spins and no net moment, has a gap that is 0.21 eV wider."]}, "run_times": {"this_property": ["Drawing of randomly displaced supercells: 3 s on 4 vCPUs (AMD EPYC).", "r²SCAN+U single point, 56 runs (spin-polarised): from 12 s (81 atoms, 4 k-points) to 50 s (135 atoms, 2×2×2 k-mesh) on 16 vCPUs, summing to 23 min.", "PBEsol+U single point (27 atoms, 36 k-points, spin-polarised): 22 s on 4 vCPUs (AMD EPYC).", "PBEsol+U single point (27 atoms, 180 k-points, spin-polarised): 10 s on 16 vCPUs (AMD EPYC).", "PBEsol+U relaxation (27 atoms, 36 k-points, spin-polarised, 6 steps): 11 s on 16 vCPUs (AMD EPYC).", "PBEsol+U single point with band energies, 2 runs (27 atoms, 180 k-points, spin-polarised): 13 s (bands at 25 k-points) and 18 s (bands at 66 k-points) on 16 vCPUs (AMD EPYC).", "PBEsol+U DFPT permittivity and Born charges with their ground state (27 atoms, 72 k-points, further k-points of its own for the field's response, spin-polarised): 49 s on 16 vCPUs (AMD EPYC).", "phono3py and FourPhonon, phonon Boltzmann transport with three-phonon scattering and randomly sampled four-phonon processes, after a fit of force constants to given forces (27 atoms, 225 three-phonon q-points): 4.6 min on 16 vCPUs (Intel Xeon).", "Together these used 7.8 vCPU-hours."]}}